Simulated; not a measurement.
{"formula": "Cu6ZnIn", "space_group": "Pmm2", "property": "Bader charges", "method": {"name": "r²SCAN, with Bader's analysis of the density", "program": "our DFT code", "known_error": "In our tests on over 100 crystals, our DFT code's and VASP's mean charges of an element differed by 0.01 e in the median, and by about 0.3 e at most, in perchlorates, where our DFT code's match a calculation with all the electrons."}, "notes": ["A Bader charge is not an oxidation state: in a salt it's usually smaller, and in an alloy it also counts how the atoms share the space.", "Our own script averages the atoms' charges, and gives any maximum of the density on a bond between two like atoms of a non-metal or metalloid to those atoms.", "Electrons between the atoms, as in an electride, count as an atom's unless the density has a maximum there."], "structure": {"cell": {"a": 4.272, "b": 5.356, "c": 4.498}, "sites": [["Cu", "1a", 0, 0, 0], ["Cu", "1d", 0.5, 0.5, 0.3734], ["Cu", "2g", 0, 0.2644, 0.5347], ["Cu", "2h", 0.5, 0.2642, 0.8698], ["Zn", "1b", 0, 0.5, 0.0339], ["In", "1c", 0.5, 0, 0.3701]], "relaxed_in": "r²SCAN", "starting_structure": "a calculated one from the Alexandria database"}, "values": {"mean_charges_e": {"Cu": -0.1, "Zn": 0.23, "In": 0.37}, "mean_basin_volumes_Å3": {"Cu": 12.5, "Zn": 12.2, "In": 15.8}}, "ground_state": {"method": "r²SCAN", "program": "our DFT code", "energy_above_hull_meV_per_atom": 28, "magnetic_order": "none"}, "run_times": {"this_property": ["Our DFT code, r²SCAN single point with Bader charges (8 atoms, 864 k-points): 71 s on 4 vCPUs (AMD EPYC)."]}}